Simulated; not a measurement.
{"formula": "Mg3NiO4", "space_group": "Pm-3m", "property": "core-level binding energy in X-ray photoemission", "of": {"line": "Mg 2p3/2"}, "method": {"name": "HSE06 without the valence electrons' spin–orbit coupling, with a core electron taken out of one atom in a supercell of 64 atoms, and the valence electrons relaxed (ΔSCF)", "program": "dft", "known_error": "In our tests without moments, this calculation in HSE06 missed 25 measured lines of B to Ti by 0.45 eV on average, mostly on the low side."}, "notes": ["The spins were started in the crystal's antiferromagnetic order, but without its U.", "Counted from the valence band's top, an energy tells as much of that top as of the atom's charge, and a spectrum that is counted from the Fermi level would lie higher.", "The energies are the calculation's own, with no measured line to set their scale. In the supercell, the DFT code's search for a lower state of the electrons was off. Satellites, vibrations and surfaces are left out.", "The remaining notes are on the crystal's structure and ground state.", "In our tests on oxides of divalent Mn or Ni, the gap in r²SCAN with a U was mostly too narrow, by up to 1.8 eV.", "r²SCAN+U can choose the wrong magnetic order, or give one to a crystal that really has none."], "structure": {"cell": {"a": 4.201}, "sites": [["Mg", "3c", 0, 0.5, 0.5], ["Ni", "1a", 0, 0, 0], ["O", "1b", 0.5, 0.5, 0.5], ["O", "3d", 0.5, 0, 0]], "relaxed_in": "r²SCAN+U (U = 2.4 eV on Ni)", "starting_structure": "a calculated one from the Materials Project"}, "values": {"binding_energy_from_the_valence_band_top_eV": 47.1, "counted_from": "the valence band's top"}, "ground_state": {"method": "r²SCAN+U", "program": "dft", "energy_above_hull_meV_per_atom": 0, "magnetic_order": "antiferromagnetic"}, "notes_on_the_results": {"notes": ["The same calculation in plain r²SCAN gives 49.65 eV. Part of that difference is the core's own, and alike in all of the element's crystals.", "The hole leaves the supercell charged. The DFT code adds 0.62 eV for its periodic images, with the electrons' permittivity of 3.9 that it gives in PBEsol+U."]}, "run_times": {"this_property": ["HSE06 single point (16 atoms, 32 k-points, spin-polarised): 11 s on 16 vCPUs (AMD EPYC).", "PBEsol+U DFPT permittivity and Born charges with their ground state (16 atoms, 4×4×4 k-mesh, 6×6×6 k-mesh for the field's response in a reduced basis, spin-polarised): 59 s on 4 vCPUs (AMD EPYC).", "pydefect, image-charge correction: 1 s on 4 vCPUs (Intel Xeon).", "HSE06 ΔSCF core-level binding energy from a ground state and a core-hole run (64 atoms, 2×2×2 k-mesh, spin-polarised): 13 min on 16 vCPUs (AMD EPYC).", "r²SCAN+U single point (16 atoms, 32 k-points, spin-polarised): 4 s on 4 vCPUs (AMD EPYC).", "r²SCAN single point (16 atoms, 32 k-points, spin-polarised): 3 s on 4 vCPUs (AMD EPYC).", "r²SCAN ΔSCF core-level binding energy from a ground state and a core-hole run (64 atoms, 2×2×2 k-mesh, spin-polarised): 32 s on 16 vCPUs (AMD EPYC).", "Together these used 3.8 vCPU-hours."]}}